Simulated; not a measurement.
{"formula": "K2PbBe2F8", "space_group": "R-3m", "property": "vacancy", "of": {"defect": "Be vacancy", "charge": 0}, "method": {"name": "r²SCAN supercell, relaxed in a fixed cell", "program": "dft", "known_error": "In 25 pure metals the vacancy's energy was 0.3 eV from the measured one on average and up to 1.1 eV off, and five vacancies other than O's in compounds with a gap were 0.2 to 1.1 eV too low; no alloy or metallic compound was checked, and of magnetic compounds only two oxides, whose O vacancies were 0.3 and 0.9 eV too high."}, "notes": ["Only the neutral defect was calculated, though in a crystal with a gap a charged one may cost less.", "The values leave out spin–orbit coupling.", "The remaining notes are on the crystal's structure and ground state.", "Without spin–orbit coupling, the gap in r²SCAN of a halide of Tl or Pb is typically about 10% too narrow.", "With spin–orbit coupling a gap in r²SCAN is usually too narrow, so it needn't be nearer the real one than the gap without."], "values": {"formation_energy_with_its_atom_put_in_its_element_eV": null, "element_as": null, "change_of_net_moment_muB": null}, "structure": {"cell": {"a": 5.401, "c": 20.465}, "sites": [["K", "6c", 0, 0, 0.2025], ["Pb", "3a", 0, 0, 0], ["Be", "6c", 0, 0, 0.403], ["F", "6c", 0, 0, 0.3279], ["F", "18h", 0.1566, 0.8434, 0.5717]], "relaxed_in": "r²SCAN", "starting_structure": "a measured one from the Crystallography Open Database"}, "ground_state": {"method": "r²SCAN", "program": "dft", "energy_above_hull_meV_per_atom": 0, "magnetic_order": "none"}, "notes_on_the_results": {"notes": ["Its energy isn't settled. Of the 41 atoms over 5.4 Å away, it moves 6 by more than the 0.5 Å that is allowed. The largest such move is F's 0.85 Å, so the supercell may be too small for it, or the crystal unstable. In a supercell of 78 atoms that repeats every 10.7 Å, the calculation gave 9.79 eV for the vacancy, against hcp Be (space group P6_3/mmc). The vacancy is set against the supercell relaxed without it, which lies 0.14 eV under the undistorted crystal. A lone vacancy's energy in this crystal may be very different, so nothing here counts as a value. A learned potential (PET-OMat) gave DFT its first guess. Two further starting structures for DFT had a new bond between two of the vacancy's anions. One of those gave the lowest form, though those anions moved apart again. Its lead over the other forms may include the crystal's own gain."]}, "run_times": {"this_property": ["The learned potential PET-OMat, relaxations of a supercell with a vacancy (77 atoms, 1 defect position): 95 s on 16 vCPUs (AMD EPYC).", "r²SCAN relaxation in a fixed cell, 5 runs (8 k-points): from 48 s (78 atoms, 10 steps) to 2.2 min (77 atoms, 16 steps) on 16 vCPUs (Intel Xeon), summing to 8.2 min.", "r²SCAN single point, 12 runs: from 17 s (78 atoms, 18 k-points) to 67 s (77 atoms, 8 k-points, spin-polarised) on 16 vCPUs, summing to 7.4 min.", "r²SCAN single point, 2 runs (13 atoms): 12 s (48 k-points) and 15 s (108 k-points) on 4 vCPUs (Intel Xeon).", "Together these used 4.6 vCPU-hours.", "Its runs, timed or not, include those on the perfect crystal, but not any shared ones behind its element's energy."]}}